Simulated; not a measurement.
{"formula": "MnIr3", "space_group": "I4/mmm", "property": "relaxed structure and formation energy", "method": {"name": "r²SCAN", "program": "dft", "known_error": "On magnetic metals in our tests, it missed measured formation enthalpies by 0.08 eV per atom and volumes by 2% on average. Its competing phases and elements may have used one too. Put on one zero, their energies agreed within 0.13 meV per atom in nine of ten, but about one magnetic run in fifty ended in another state."}, "notes": ["A learned potential took the relaxation's first steps, and DFT finished it. No distortion of lower symmetry was looked for, except any that an order of spins or orbitals brings, so the crystal may be unstable against one.", "The values with spin–orbit coupling rest on a further run, with no atom moved and the spins started along c. All the others leave it out.", "The hull is built from a list of measured and predicted phases of these elements, in the same method. Most of those were relaxed by a learned potential and then loosely by DFT, which in a few left the potential's cell as it was.", "In our tests the cohesive energies of 22 transition metals missed by 0.4 eV per atom on average, and a compound carries its elements' errors in proportion.", "The states at the Fermi level are averaged over about 0.1 eV.", "A label such as Ir1 counts that element's sites, in the structure's order.", "The formation energy is relative to antiferromagnetic δ-Mn (lower in r²SCAN than its usual form) and fcc Ir.", "r²SCAN can give a metal moments that are too large, or that the real one lacks, and can choose the wrong order."], "structure": {"cell": {"a": 3.809, "c": 15.359}, "sites": [["Mn", "4e", 0, 0, 0.1237], ["Ir", "4c", 0, 0.5, 0], ["Ir", "4d", 0, 0.5, 0.25], ["Ir", "4e", 0, 0, 0.3744]], "relaxed_in": "r²SCAN", "before_relaxation": {"source": "a calculated one from the Alexandria database", "space_group": "I4/mmm", "cell": {"a": 3.823, "c": 15.305}, "sites": [["Mn", "4e", 0, 0, 0.1235], ["Ir", "4c", 0, 0.5, 0], ["Ir", "4d", 0, 0.5, 0.25], ["Ir", "4e", 0, 0, 0.3743]]}}, "values": {"formation_energy_eV_per_atom": -0.241, "energy_above_hull_meV_per_atom": 12, "cohesive_energy_eV_per_atom": 6.39, "band_gap_eV": 0.0, "states_at_fermi_level_per_eV_per_atom": 0.87, "unenhanced_sommerfeld_coefficient_mJ_per_K2_per_mol_of_atoms": 2.06, "density_g_per_cm3": 18.82, "volume_Å3_per_atom": 13.93, "magnetic_order": "antiferromagnetic", "kind_of_order_is_decided_in_this_method": true, "net_moment_μB_per_formula_unit": 0.0, "formation_energy_with_spin_orbit_eV_per_atom": -0.247, "band_gap_with_spin_orbit_eV": 0.0, "states_at_fermi_level_with_spin_orbit_per_eV_per_atom": 0.79, "dimensions_of_bonding": 3, "is_polar": false, "nearest_neighbours_Å": {"Ir–Ir": 2.69, "Mn–Ir": 2.69}, "neighbours": {"Mn": "12 Ir (8 at 2.69 and 4 at 2.72 Å) [cuboctahedron]", "Ir1": "4 Mn at 2.69 Å and 8 Ir (4 at 2.69 and 4 at 2.71 Å) [cuboctahedron]", "Ir2": "8 Ir (4 at 2.69 and 4 at 2.70 Å) and 4 Mn at 2.72 Å [cuboctahedron]", "Ir3": "4 Mn at 2.69 Å and 8 Ir (4 at 2.70 and 4 at 2.71 Å) [cuboctahedron]"}, "shortest_distances_of_other_pairs_Å": {"Mn–Mn": 3.8}, "lowest_mixture_of_other_formulas": [{"formula": "MnIr7", "space_group": "Fm-3m", "share_of_atoms": 0.667, "formation_energy_eV_per_atom": -0.144, "structure_is_from": "Alexandria"}, {"formula": "MnIr", "space_group": "P4/mmm", "share_of_atoms": 0.333, "formation_energy_eV_per_atom": -0.471, "structure_is_by_analogy": true}], "energy_above_that_mixture_meV_per_atom": 12}, "notes_on_the_results": {"notes": ["Another structure of this formula, one built by analogy with a form of FeIr₃, in space group I4/mmm too, lies 4 meV per atom above the crystal, which counts as a tie, and has nearly the same volume."]}, "run_times": {"relaxation_and_ground_state": ["The learned potential PET-OMat, first guess at the structure, which DFT may not use (8 atoms): 9 s on 4 vCPUs (Intel Xeon).", "r²SCAN single point, 8 runs (spin-polarised): from 9 s (8 atoms, 72 k-points) to 33 s (16 atoms, 200 k-points, light settings) on 4 vCPUs (AMD EPYC), summing to 2.8 min.", "r²SCAN single point, 4 runs (16 atoms, spin-polarised, light settings): from 11 s (200 k-points) to 20 s (288 k-points) on 16 vCPUs (AMD EPYC), summing to 62 s.", "r²SCAN relaxation, 3 runs (spin-polarised, 5 steps): from 13 s (8 atoms, 400 k-points) to 23 s (16 atoms, 200 k-points) on 16 vCPUs (AMD EPYC), summing to 49 s.", "r²SCAN single point with band energies (8 atoms, 800 k-points, bands at 172 k-points, spin-polarised): 24 s on 16 vCPUs (AMD EPYC).", "r²SCAN single point with density of states (8 atoms, 243 k-points, 1,944-point k-mesh for the density of states, spin-polarised): 14 s on 16 vCPUs (AMD EPYC).", "r²SCAN+SOC single point with density of states (8 atoms, 243 k-points, 1,944-point k-mesh for the density of states): 1.8 min on 16 vCPUs (AMD EPYC).", "Together these used 80 vCPU-minutes."]}}